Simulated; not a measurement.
{"formula": "YNiSi3", "space_group": "Cmmm", "property": "the elastic constants, and the bulk, shear and Young's moduli, in HSE06", "method": {"name": "small strains in HSE06, starting from the crystal as relaxed in HSE06", "program": "dft", "run_in": "HSE06", "as_run": ["The DFT code strained the relaxed crystal in HSE06. Its stresses are corrected for a coarse k-mesh by runs of r²SCAN. r²SCAN has next to no gap there, so a second coarse mesh checks that correction."], "in_general": "The crystal is relaxed in HSE06, with D3 dispersion if its ground state is in HSE06+D3 or has layers, chains or molecules, and strained slightly along each independent direction, in its magnetic order. Each cell's atoms are relaxed on a coarse k-mesh, and r²SCAN's change of stress on a fine one corrects for that, except in magnetic, correlated or nearly gapless insulators. The moduli are Hill's means at 0 K. The DFT code relaxes the crystal and each strained cell's atoms, and gives the stresses. Our own scripts combine them and fit the constants.", "caveats": ["Those differ slightly, which adds to the error of any difference between the runs, and can by itself fail a check."]}, "caution": "Some of these results are doubtful; see the notes after them.", "structure": {"cell": {"a": 3.91, "b": 20.917, "c": 3.939}, "sites": [["Y", "4i", 0, 0.1689, 0], ["Ni", "4j", 0, 0.3905, 0.5], ["Si", "4i", 0, 0.444, 0], ["Si", "4j", 0, 0.0561, 0.5], ["Si", "4j", 0, 0.2824, 0.5]], "relaxed_in": "HSE06", "starting_structure": "a calculated one from the Materials Project"}, "values": {"bulk_modulus_in_HSE06_in_GPa": 130, "shear_modulus_in_HSE06_in_GPa": 97, "Young's_modulus_in_HSE06_in_GPa": 233}, "notes_on_the_results": {"notes": ["The DFT code strained the relaxed crystal in HSE06. Its stresses are corrected for a coarse k-mesh by runs of r²SCAN. r²SCAN has next to no gap there, so a second coarse mesh checks that correction.", "Elastic constants in GPa (atoms relaxed under strains of about 2%, x along a and y in the plane of a and b): C₁₁ = 258, C₁₂ = 74.0, C₁₃ = 53.7, C₂₂ = 322, C₂₃ = 63.3, C₃₃ = 228, C₄₄ = 91.9, C₅₅ = 85.7, C₆₆ = 104.", "A polycrystal, by Hill's mean: bulk modulus 130 GPa, shear modulus 96.8 GPa, Young's modulus 233 GPa, Poisson's ratio 0.20.", "A strain moves atoms by up to 0.08 Å, so a constant may depend on the strain's size.", "With 216 k-points on the coarse mesh in place of 100, the bulk and shear moduli are 130 and 97.1 GPa, and single strains' stiffnesses move by up to 2%.", "Held at HSE06's lattice and not its own, and with its atoms relaxed, r²SCAN gives a bulk modulus of 133 GPa and a shear modulus of 96.1 GPa."], "on_the_method": {"caveats": ["With 216 k-points on the coarse mesh in place of 100, the bulk and shear moduli are 130 and 97.1 GPa, and single strains' stiffnesses move by up to 2%."]}}, "run_times": {"this_calculation": ["r²SCAN relaxation in a fixed cell for the elastic constants, 7 runs (10 atoms, 15×15×15 k-mesh): from 2.9 min (5 steps) to 7.5 min (7 steps) on 16 vCPUs, summing to 32 min.", "HSE06 relaxation in a fixed cell for the elastic constants, 6 runs (10 atoms, 100 k-points): from 3.2 min (4 steps) to 6.0 min (7 steps) on 16 vCPUs (AMD EPYC), summing to 26 min.", "r²SCAN single point for the elastic constants, 12 runs (10 atoms): from 11 s (100 k-points) to 27 s (216 k-points) on 4 vCPUs (Intel Xeon), summing to 3.8 min.", "r²SCAN single point for the elastic constants, 6 runs (10 atoms, 15×15×15 k-mesh): 23 to 38 s each on 16 vCPUs (AMD EPYC), summing to 3.1 min.", "HSE06 single point for the elastic constants, 6 runs (10 atoms, 216 k-points): 3.7 to 4.2 min each on 16 vCPUs (AMD EPYC), summing to 23 min.", "Together these used 23 vCPU-hours."]}}